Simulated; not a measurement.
{"title": "Later ligand exchange, on amorphous SiO₂ with 4.1 OH per nm²: first Sn(iPr)(NMe₂)₃ binds at O–H and loses NMe₂ as HNMe₂; and in this step the grafted group loses NMe₂ as HNMe₂ to another O–H", "sort": "later ligand exchange", "process": "Steps of this sort occur in a precursor's half-cycle of atomic layer deposition. These molecules and this surface are one of many combinations that were calculated for comparison, and need not be a working process.", "equation": "O–H* + O–Sn(iPr)(NMe₂)₂* → (O)₂Sn(iPr)(NMe₂)* + HNMe₂", "notation": "A star marks what is bound to the surface. The atoms before a grafted atom count the surface's hydrogens that its ligands have taken, and it may be bonded to more. iPr is isopropyl and NMe₂ is dimethylamido.", "surface": "amorphous SiO₂ with 4.1 OH per nm², carrying the product of O–H* + Sn(iPr)(NMe₂)₃ → O–Sn(iPr)(NMe₂)₂* + HNMe₂. Its Sn atom is bonded to one O of the face's own", "molecules": ["Sn(iPr)(NMe₂)₃, tris(dimethylamido)(isopropyl)tin", "HNMe₂, dimethylamine"], "series": [{"series": "on several surfaces: first Sn(iPr)(NMe₂)₃ binds at X–H and loses NMe₂ as HNMe₂; and in this step the grafted group loses NMe₂ as HNMe₂ to another X–H", "what_changes": "the surface", "here": "amorphous SiO₂ with 4.1 OH per nm²"}, {"series": "on amorphous SiO₂ with 4.1 OH per nm²: first a precursor of Sn binds at O–H and loses NMe₂ as HNMe₂; and in this step the grafted group loses NMe₂ as HNMe₂ to another O–H", "what_changes": "the rest of the precursor", "here": "Sn(iPr)(NMe₂)₃"}], "method": {"slab": "The slab was cut from a glass that the learned potential PET-MAD-S 1.6 quenched from the melt, and that r²SCAN+rVV10 relaxed to zero stress. Its lower part is held, and the cut bonds there are capped with H or OH. That potential chose which silanols to condense, and annealed the top, and r²SCAN+rVV10 then chose among several forms. This is one patch of 1.5 nm² of one glass, whose sites differ from each other and from other patches'. It has strained small rings, and hollows about 5 Å deep. The first exchange was kept to silanols with another Si's within 3.2 Å, so that a second is in reach. For this record DFT relaxed all but the 34 held atoms of the slab's 129 (SnSi₂₉C₇H₃₀N₂O₆₀), in a periodic cell of 12.05 by 12.04 Å at 91° (1.45 nm²) that is 27.5 Å high. Any DFT that went into making the slab beforehand, as for its lattice constants, was done in our DFT code, another plane-wave PAW code.", "dft": "Plane-wave PAW DFT in VASP 6.6.1, with a cutoff of 500 eV, the Γ point alone, Gaussian smearing of 0.01 eV and a dipole correction. Each gas is one molecule in a box, at the same cutoff. The PAW datasets are VASP's C_GW_new, H_GW, N_GW_new, O_GW_new, Si and Sn_d, whose projectors are applied in real space on slabs. Structures were converged on r²SCAN+rVV10's own forces, to 0.03 eV/Å unless a doubt says otherwise, by our optimiser, in which a learned potential only chooses the next point. Each energy is then a single point from a fresh start, with its total moment held at a whole number. Where a closed shell on a slab had orbitals that polarise easily, or a narrow gap, a start with opposed moments was tried too, and a triplet if that won, if the gap was narrow or, in r²SCAN+rVV10, if one atom had filled and empty levels close together. A molecule with a small gap was tried at other total moments. Other methods began from r²SCAN+rVV10's moments, and on a slab kept an open shell's total. The lowest state is given, and that search can miss a lower one. The values in HSE06-D3(BJ), rev-vdW-DF2 and RPBE are such single points on r²SCAN+rVV10's structures, and not those methods' own minima or saddles. RPBE has no dispersion term, so can put a state that dispersion binds, as it does a large adsorbed molecule, far too high. Short launches in RPBE start each run, seed its spins, and print the charges of r²SCAN+rVV10's orbitals, which they then hold still. Their energies and forces, of which VASP can warn, aren't used.", "search": "Paths were searched with the potential PET-MAD (PET-MAD-S 1.6, learned from r²SCAN without spin), with D3(BJ) added. From 4 choices of reacting atoms it relaxed 322 poses with the bonds half made, tried to climb from 38 of them to saddles, and drove the bonds from 20 other starts, and found 47 paths, repeats included. A second learned potential made 185 further searches for saddles. 7 of the lowest paths were then tried in DFT. The record gives one that runs downhill from the gas if there is one, and otherwise the lowest, preferring those without side reactions. Each saddle has a negative curvature in DFT, and was followed down on both sides. A lower path, or another reaction altogether, may exist.", "clusters": "A value “on a cluster” is the slab's in HSE06-D3(BJ), plus the named method's less HSE06-D3(BJ)'s on C3H16N2O2SiSn, which is cut from each structure around the reacting atoms, with H on its 8 cut bonds. A gas is its own cluster. Those runs are PySCF's, all-electron and scalar-relativistic (X2C), with density fitting and no counterpoise correction. The functionals are in x2c-TZVPPall with added diffuse functions, and the VV10 and rVV10 terms are evaluated on densities that were converged without them. CCSD(T) is on restricted Hartree–Fock orbitals in x2c-TZVPPall, with a frozen core, and without the empty natural orbitals that MP2 and HSE06 hardly fill. MP2 adds those orbitals and the step to x2c-QZVPPall with diffuse functions, without extrapolating. Whatever the cluster leaves out, such as most of a molecule's binding by dispersion, stays the hybrid's. As a test of the cut, the change from r²SCAN+rVV10 to HSE06-D3(BJ) in the barrier differs by 0.10 eV between cluster and slab, or 35% of that value. In six other cases, ωB97M-V's values on a cluster lay a mean 0.07 eV (6%) from its values on the whole slab in our DFT code, mostly binding more, and 0.19 eV (25%) for one adsorption.", "zero_point_terms": "They are harmonic, from the vibrations of 17 atoms at and around the reacting bonds, with all the others held. Each is for r²SCAN+rVV10's own states, and needn't suit a method whose value is between others. DFT's are from central differences of 0.03 Å, which soften the turning of an X–H, so that a free H₂'s or HF's reads up to about 200i cm⁻¹. "}, "known_errors": ["This sort of step missed our check against measurements. Against 4 measured apparent activation energies, of silanes with silica's OH and of water with Al–CH₃, with zero-point terms added, r²SCAN+rVV10 was off by 0.27 eV on average (31% of their mean size), and too low in 2. On the same structures the error was 0.26 eV (30%) in HSE06-D3(BJ), 0.28 eV (33%) in rev-vdW-DF2, 0.48 eV (56%) in RPBE. Of 5 differences over 0.3 eV between those cases, r²SCAN+rVV10 had the right sign in 3, and was off by 0.45 eV (55%) on average. One reference was measured in supercritical CO₂, and one is our slope through two measured rates. No barrier of a metal precursor, or on a nitride, was checked. As a rough test of energies, one molecule's ligand exchanges in r²SCAN+rVV10 released this share of a whole cycle's measured heat, which includes the film's condensation: 72% for Al₂O₃. These checks, and any counts of repeated searches, are from calculations in our DFT code, another code. On our DFT code's structures for 81 cases, VASP's barriers and energies differed from that code's by a mean 0.016 eV in r²SCAN+rVV10 (1.4% of their mean size), by 0.009 eV or less in HSE06-D3(BJ) and RPBE (under 1%), and by 0.031 eV in rev-vdW-DF2 (3%). In the 38 quickest of 64 cases that were repeated whole, r²SCAN+rVV10's values differed by a median 0.013 eV (1%). But three of those searches ended with another path or site, and had values up to fourfold, or 1.5 eV, apart.", "In 97 random steps of this kind, searched with one potential, a second search with twice the tries found a path more than 0.1 eV lower, or one with no barrier, in 16, where barriers averaged 0.9 eV. Three slower ones hadn't ended, and neither search can find a mechanism that wasn't among its routes.", "In our DFT code, a finer k-mesh moved barriers and reaction energies by under 0.01 eV on average (under 1%), and by 0.17 eV at most.", "Energies are electronic ones, extrapolated to no smearing, with no zero-point, thermal or entropy terms and no spin–orbit coupling. They hold for this slab and coverage, and the slab's size wasn't varied for this case."], "doubts": ["Some of these results are doubtful; see the notes after them."], "reacting_bonds": {"site_and_mechanism": "at an OH bonded to one Si, with that group's own hydrogen", "bonds_to_form": ["H93–N122", "Sn101–O92"], "bonds_to_break": ["O92–H93"], "bonds_free_to_break_or_stay": ["Sn101–N122"]}, "outcome": "One saddle was found on the path. The path's largest rise is from the path's end to the products apart.", "values": [{"quantity": "barrier", "definition": "The energy of the saddle less that of the surface before the step. The path itself starts 0.16 eV above the latter, and no barrier between those two was calculated.", "eV": {"r²SCAN+rVV10": 0.28, "CCSD(T) on a cluster": 0.26, "HSE06-D3(BJ)": 0.29, "rev-vdW-DF2": 0.24, "RPBE": 0.42, "ωB97M-V on a cluster": 0.19}, "agreement": "The slab's 3 methods with dispersion span 0.05 eV, or 18% of r²SCAN+rVV10's value.", "zero_point_term_to_add_eV": {"r²SCAN+rVV10": 0.04}}, {"quantity": "reverse barrier", "definition": "The energy of the saddle less that of the path's end.", "eV": {"r²SCAN+rVV10": 0.51, "CCSD(T) on a cluster": 0.48, "HSE06-D3(BJ)": 0.39, "rev-vdW-DF2": 0.4, "RPBE": 0.18, "ωB97M-V on a cluster": 0.47}, "agreement": "The slab's 3 methods with dispersion span 0.12 eV, or 24% of r²SCAN+rVV10's value.", "zero_point_term_to_add_eV": {"r²SCAN+rVV10": -0.05}}, {"quantity": "largest rise", "definition": "Each method's own largest rise from one state to a later one, between the reactants and the products, among the states that it calculated. In r²SCAN+rVV10 it's from the path's end to the products apart.", "eV": {"r²SCAN+rVV10": 0.87, "CCSD(T) on a cluster": 0.74, "HSE06-D3(BJ)": 0.67, "rev-vdW-DF2": 0.74, "RPBE": 0.42, "ωB97M-V on a cluster": 0.73}, "agreement": "The slab's 3 methods with dispersion span 0.20 eV, or 23% of r²SCAN+rVV10's value.", "zero_point_term_to_add_eV": {"r²SCAN+rVV10": -0.11}}, {"quantity": "reaction energy", "definition": "The energy of the products apart less that of the surface before the step. It's negative where the step releases energy. The surface after was relaxed from this path's end, and may not be in its lowest form.", "eV": {"r²SCAN+rVV10": 0.64, "CCSD(T) on a cluster": 0.52, "HSE06-D3(BJ)": 0.57, "rev-vdW-DF2": 0.58, "RPBE": -0.08, "ωB97M-V on a cluster": 0.45}, "agreement": "The slab's 3 methods with dispersion agree on the sign, and span 0.07 eV, or 11% of r²SCAN+rVV10's value. RPBE, without dispersion, has the opposite sign to r²SCAN+rVV10.", "zero_point_term_to_add_eV": {"r²SCAN+rVV10": -0.02}}, {"quantity": "reaction energy to the lowest product found", "definition": "The same equation's energy, to the lowest product of a separate search over sites and conformers, which a learned potential proposed and DFT relaxed. No path to that product was calculated. This case's series take this value. Its route or site, before it relaxed: at an OH bonded to one Si, with that group's own hydrogen. In it O96 is bonded to Si72 and Sn101; Sn101 is bonded to O100, O96, N122 and C103.", "eV": {"r²SCAN+rVV10": 0.33, "HSE06-D3(BJ)": 0.41, "rev-vdW-DF2": 0.38, "RPBE": -0.25}, "agreement": "The slab's 3 methods with dispersion agree on the sign, and span 0.08 eV, or 24% of r²SCAN+rVV10's value. RPBE, without dispersion, has the opposite sign to r²SCAN+rVV10."}, {"quantity": "reaction energy before anything leaves", "definition": "The energy of the path's end less that of the surface before the step.", "eV": {"r²SCAN+rVV10": -0.23, "CCSD(T) on a cluster": -0.22, "HSE06-D3(BJ)": -0.1, "rev-vdW-DF2": -0.16, "RPBE": 0.23, "ωB97M-V on a cluster": -0.27}, "agreement": "The slab's 3 methods with dispersion agree on the sign, and span 0.13 eV, or 57% of r²SCAN+rVV10's value. RPBE, without dispersion, has the opposite sign to r²SCAN+rVV10.", "zero_point_term_to_add_eV": {"r²SCAN+rVV10": 0.09}}, {"quantity": "desorption energy of what leaves", "definition": "The energy of the products apart less that of the path's end. It includes the surface's relaxation afterwards, and no barrier to it was searched for.", "eV": {"r²SCAN+rVV10": 0.87, "CCSD(T) on a cluster": 0.74, "HSE06-D3(BJ)": 0.67, "rev-vdW-DF2": 0.74, "RPBE": -0.31, "ωB97M-V on a cluster": 0.73}, "agreement": "The slab's 3 methods with dispersion agree on the sign, and span 0.20 eV, or 23% of r²SCAN+rVV10's value. RPBE, without dispersion, has the opposite sign to r²SCAN+rVV10.", "zero_point_term_to_add_eV": {"r²SCAN+rVV10": -0.11}}], "notes": ["No rate is given, since the barrier or the vibrations that were calculated don't support one.", "HSE06-D3(BJ)'s exact exchange is on VASP's coarser grid (PRECFOCK = Fast). "], "states": {"about": "All of these are r²SCAN+rVV10's, unless a key names another method. An atom's number is its place in the cell, and a bonded neighbour is any atom within about 1.3 times the sum of the covalent radii, which at a saddle can be a mere contact. Energies count from the surface before the step, with any arriving gas far away. An imaginary wavenumber is from DFT's curvature along a direction that the optimiser's model gave, so its size is roughly a lower limit. Stiff vibrations are the harmonic ones above 1300 cm⁻¹, of the atoms around the reacting bonds alone. A slab's gap and edges are those of the whole thin slab at its k-points, surface states and underside included, so they aren't the material's own. Where a molecule has no bound empty level, its LUMO is a state of its box. The dipole is the whole cell's, and is positive where its positive end is on top. Bader's charges are from VASP's smooth valence density, in basins that critic2 found, and in tests lay up to 0.23 e from those of our DFT code (about 6% of Si's, and 10% of H's). ", "in_order": [{"state": "the surface before the step", "is": "a minimum", "energy_eV": 0.0, "lengths_Å": {"H93–N122": 3.87, "Sn101–O92": 4.25, "O92–H93": 1.0, "Sn101–N122": 2.01}, "bonded_neighbours_Å": {"O92": "H93 1.00, Si71 1.60", "H93": "O92 1.00", "Sn101": "N122 2.01, N113 2.07, O100 2.02, C103 2.17", "N122": "C121 1.46, C123 1.46, Sn101 2.01"}, "bader_charges_e": {"O92": -1.5, "H93": 0.66, "Sn101": 1.95, "N122": -1.29}, "gap_eV": {"r²SCAN+rVV10": 3.77, "HSE06-D3(BJ)": 4.74}, "band_edges_from_the_vacuum_eV": {"r²SCAN+rVV10": {"highest_filled": -5.07, "lowest_empty": -1.31}, "HSE06-D3(BJ)": {"highest_filled": -5.71, "lowest_empty": -0.97}}, "dipole_e_Å": 0.25}, {"state": "the path's start", "is": "a minimum", "energy_eV": 0.16, "lengths_Å": {"H93–N122": 1.56, "Sn101–O92": 3.77, "O92–H93": 1.04, "Sn101–N122": 2.08}}, {"state": "the saddle", "is": "a saddle", "energy_eV": 0.28, "lengths_Å": {"H93–N122": 1.06, "Sn101–O92": 2.89, "O92–H93": 1.62, "Sn101–N122": 2.18}, "angles_deg": {"O92–H93–N122": 142, "Sn101–N122–H93": 95, "H93–O92–Sn101": 60, "N122–Sn101–O92": 58}, "bonded_neighbours_Å": {"O92": "Si71 1.56", "H93": "N122 1.06", "Sn101": "O100 1.97, N113 2.03, N122 2.18, C103 2.17", "N122": "H93 1.06, C121 1.47, C123 1.47, Sn101 2.18"}, "bader_charges_e": {"O92": -1.55, "H93": 0.57, "Sn101": 1.98, "N122": -1.28}, "gap_eV": {"r²SCAN+rVV10": 3.47, "HSE06-D3(BJ)": 4.51}, "dipole_e_Å": 0.38}, {"state": "the path's end", "is": "a minimum", "energy_eV": -0.23, "lengths_Å": {"H93–N122": 1.02, "Sn101–O92": 2.1, "O92–H93": 2.88, "Sn101–N122": 2.29}, "bonded_neighbours_Å": {"O92": "Si71 1.59, Sn101 2.10", "H93": "N122 1.02", "Sn101": "O100 2.06, O92 2.10, N113 2.07, N122 2.29, C103 2.17", "N122": "H93 1.02, C121 1.48, C123 1.48, Sn101 2.29"}, "bader_charges_e": {"O92": -1.5, "H93": 0.46, "Sn101": 2.13, "N122": -1.18}, "gap_eV": {"r²SCAN+rVV10": 3.12, "HSE06-D3(BJ)": 4.06}, "dipole_e_Å": -0.03}, {"state": "the surface after the step", "is": "a minimum", "lengths_Å": {"Sn101–O92": 2.03}, "stiff_vibrations_per_cm": [3047], "bonded_neighbours_Å": {"O92": "Si71 1.60, Sn101 2.03", "Sn101": "N113 2.00, O100 2.02, O92 2.03, C103 2.15"}, "bader_charges_e": {"O92": -1.48, "Sn101": 2.06}, "gap_eV": {"r²SCAN+rVV10": 3.37, "HSE06-D3(BJ)": 4.37}, "band_edges_from_the_vacuum_eV": {"r²SCAN+rVV10": {"highest_filled": -5.41, "lowest_empty": -2.03}, "HSE06-D3(BJ)": {"highest_filled": -6.08, "lowest_empty": -1.71}}, "dipole_e_Å": -0.19}, {"state": "the leaving gas", "is": "a molecule of C₂H₇N", "lengths_Å": {"H93–N122": 1.01}, "bonded_neighbours_Å": {"H93": "N122 1.01", "N122": "H93 1.01, C123 1.45, C121 1.45"}, "bader_charges_e": {"H93": 0.4, "N122": -1.16}, "homo_lumo_gap_eV": {"r²SCAN+rVV10": 5.13, "HSE06-D3(BJ)": 5.61}}]}, "structures": {"about": "Positions in Å of the reacting groups and the atoms that hold them, with the vacuum along +z. The slab is periodic in its plane, so two bonded atoms may be printed a cell apart. The minima and saddles are r²SCAN+rVV10's.", "the path's start": "Si71 10.33 0.69 14.51; O92 11.24 0.80 15.81; H93 11.27 1.62 16.45; O100 11.57 5.10 15.73; Sn101 12.89 4.05 16.80; C103 14.39 3.08 15.57; N113 13.42 5.25 18.33; C121 10.21 3.30 17.93; N122 11.49 2.70 17.55; C123 12.03 1.91 18.67; H124 10.28 3.89 18.86; H125 9.46 2.51 18.09; H126 9.84 3.95 17.14; H127 12.97 1.43 18.37; H128 12.21 2.52 19.56; H129 11.32 1.11 18.92", "the saddle": "Si71 10.35 0.79 14.59; O92 11.14 1.16 15.89; H93 10.54 2.16 17.01; O100 11.67 4.95 15.65; Sn101 12.61 3.53 16.65; C103 14.04 2.25 15.65; N113 13.40 4.61 18.18; C121 9.87 3.90 18.07; N122 10.85 2.86 17.75; C123 11.25 2.08 18.94; H124 10.29 4.58 18.82; H125 8.95 3.44 18.46; H126 9.62 4.47 17.17; H127 11.86 1.23 18.62; H128 11.83 2.72 19.62; H129 10.36 1.71 19.45", "the path's end": "Si71 10.35 0.85 14.58; O92 11.20 1.24 15.86; H93 9.29 3.25 16.63; O100 11.80 4.95 15.85; Sn101 12.08 3.03 16.53; C103 13.93 2.67 15.44; N113 12.63 3.08 18.52; C121 9.78 4.56 18.11; N122 9.97 3.29 17.39; C123 9.63 2.16 18.29; H124 10.52 4.61 18.91; H125 8.78 4.59 18.54; H126 9.92 5.40 17.43; H127 9.77 1.22 17.76; H128 10.30 2.20 19.15; H129 8.59 2.25 18.61"}, "notes_on_the_results": {"doubts": ["The step draws O100 and O92, which are to hold Sn101, from 4.5 to 3.6 Å apart. Its energies include any strain of that, and may be far lower at a closer pair."]}, "run_times": ["search for the lowest product with the learned potential PET-MAD and D3(BJ), 2 runs (129 to 139 atoms): 609 to 749 s each on 16 vCPUs (AMD EPYC, Intel Xeon).", "first guesses at the step's saddles with the learned potential PET-MAD and D3(BJ), 2 runs (129 to 139 atoms): 790 to 988 s each on 16 vCPUs (AMD EPYC).", "relaxations with a learned potential, and not DFT, 2 runs (119 to 129 atoms): 28 to 65 s each on one shared H100.", "checks of the proposed structures with the learned potential PET-MAD and D3(BJ), 3 runs (129 to 139 atoms): 83 to 248 s each on 8 vCPUs (AMD EPYC, Intel Xeon).", "search for the step's paths with the learned potential PET-MAD and D3(BJ) (129 atoms): 5,884 s on 16 vCPUs (AMD EPYC).", "searches for saddles and their ends with a learned potential, and not DFT, 3 runs (129 atoms): 43 to 245 s each on one shared H100.", "single points of a molecule or a capped cluster in HSE06-D3(BJ), ωB97M-V, r²SCAN+rVV10, in a triple-zeta basis, in PySCF, 5 runs (10 to 25 atoms): 37 to 266 s each on 8 vCPUs (AMD EPYC, Intel Xeon).", "CCSD(T) of a molecule or a capped cluster in a triple-zeta basis, with MP2 in a quadruple-zeta one, in PySCF, 4 runs (15 to 25 atoms): 213 to 2,009 s each on 16 vCPUs (AMD EPYC).", "CCSD(T) of a molecule or a capped cluster in a triple-zeta basis, with MP2 in a quadruple-zeta one, in PySCF (10 atoms): 21 s on 8 vCPUs (AMD EPYC)."]}